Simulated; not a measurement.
{"title": "On chlorinated monoclinic HfO₂(-111), with 9.2 Cl per nm², one Hf atom takes 4 tfac in exchange for the surface's halide", "sort": "ligand exchange", "process": "A model of a step in thermal atomic layer etching. Materials and reagents are varied systematically, so this pair needn't be a known or workable etch.", "surface": "chlorinated monoclinic HfO₂(-111), with 9.2 Cl per nm². The reacting atom is one of the top Hf atoms, chosen for its bonds to Cl. As prepared it has 4 O and 3 Cl as neighbours, of which no Cl is terminal. But the starting surface here is a rebuilt form that a search found, 0.76 eV below the prepared one in r²SCAN+rVV10, in which the Hf atom has already come out onto the surface, 3.2 Å from its site, and has 5 Cl and 1 O as neighbours. Some O and Cl have also changed sites.", "notation": "Each energy is that of its equation's right side less the left, so it's negative where energy is released. What isn't in square brackets is a gas. tfac is trifluoroacetylacetonate.", "series": [{"series": "On chlorinated monoclinic HfO₂(-111), with 9.2 Cl per nm², one Hf atom takes 4 of an anionic ligand in exchange for the surface's halide", "what_changes": "the ligand", "here": "tfac"}, {"series": "On chlorinated monoclinic HfO₂(-111), with 9.2 Cl per nm², one Hf atom takes one tfac after another", "what_changes": "their number", "here": 4}, {"series": "On chlorides, heavier halides and chlorinated surfaces, a metal atom takes as many tfac as its valence", "what_changes": "the surface", "here": "chlorinated monoclinic HfO₂(-111), with 9.2 Cl per nm²"}], "method": {"slab": "The slab was cut from the bulk crystal, with 3 trilayers, of which the lowest is held. Some of the top layer's O were each exchanged for two Cl, at places that were sought with the learned potential PET-MAD and ranked in r²SCAN+rVV10. Its back has the same ending, which is held too. For this record DFT relaxed all but the 42 held atoms of the slab's 120 (Hf₃₆O₆₀Cl₂₄), in a periodic cell of 11.87 by 12.09 Å at 114° (1.31 nm²) that is 30 Å high.", "dft": "Plane-wave PAW DFT in our DFT code, with a cutoff of 570 eV (around which the plane waves fade out), the Γ point alone, Gaussian smearing of 0.02 eV and a dipole correction. Each gas is one molecule in a box, at the same cutoff. Structures were converged on r²SCAN+rVV10's own forces, to 0.03 eV/Å unless a doubt says otherwise, by our optimiser, in which a learned potential only chooses the next point. Each energy is then a single point with a search for lower electronic states, magnetic ones included. The values in HSE06-D3(BJ), rev-vdW-DF2, RPBE and ωB97M-V are such single points on r²SCAN+rVV10's structures, and not those methods' own minima or saddles. RPBE has no dispersion term, so can put a state that dispersion binds, as it does a large adsorbed molecule, far too high.", "search": "Each changed surface was searched with the potential PET-MAD-S 1.6, learned from r²SCAN without spin, with D3(BJ) added, in 288 to 672 relaxations from random starts, short hot dynamics, ligands placed anew and hops of anions. Only forms in which every ligand is whole and bonded to the reacting atom, and no other metal atom has moved by over 1.6 Å, were counted. Those counts include a deeper search, from new starts and with more moves of anions, for the starting surface, the surface with 3 tfac on its Hf atom and 3 Cl fewer, the surface with 4 tfac on its Hf atom and 4 Cl fewer and the surface without its Hf atom and 4 Cl. The prepared surface stays the start unless DFT puts another form over 0.1 eV lower. The vacancy was also searched without the limit on moves, which gained 0.1 eV at most. More starts were then made from these states' forms and their relatives' (with other ligands, or more or fewer, on this slab or a like one), and most were first relaxed and ranked with a second learned potential. Such a start led DFT to the given form of [the starting surface] and [the surface with 4 tfac on its Hf atom and 4 Cl fewer]. This record's counts and times leave out that ranking, and the starts that weren't kept. Molecules' shapes and spins were searched with the learned potential OrbMol-v2. DFT relaxed the lowest one or few of each, and its own lowest is given. A lower form may exist."}, "known_errors": ["This sort missed our check against the temperatures at which chlorosilanes and TiCl₄ begin to etch fluoride powders, which tests only an order. Over 17 cases, the energy of an atom's whole removal from one flat face in r²SCAN+rVV10 put 28 of 38 like pairs (74%) in the measured order, where the mark was 75% and chance gives 50%. Those cases rest on seven slabs, and no other ligand or sort of surface was tested.", "A search with twice the effort and another seed led DFT to a form of one of the changed surfaces over 0.1 eV lower in 11 of 46 repeated cases (by up to 1.33 eV). Those repeats were made without any deeper search. On halides, slabs with 1.5 to 2.1 times the atoms changed 12 cases' energies by 0.076 eV on average (2.1% of their mean size), and by at most 0.22. VASP, on the same structures and where it found the same total moments, changed 26 cases' energies by 0.035 eV on average (1.3% of their mean size), and by at most 0.18. A finer k-mesh changed 24 cases' energies by 0.007 eV on average (0.2% of their mean size), and by at most 0.08.", "With two or more ligands on the atom, one search alone can miss a far lower form. ", "Molecules and crystals passed our check of the changes between like cases, against measured or tabulated enthalpies, which include the vibrations that these energies lack. r²SCAN+rVV10's mean errors, with their shares of the enthalpies' mean size, were 0.17 eV (5%) for 19 sublimations of halides, 0.10 eV (9%) for 13 gaseous dimers and adducts, 0.31 eV (33%) for 9 gas reactions that each exchange two to four F for Cl (half of it from InF₃ alone) and 0.33 eV (35%) for 4 reactions that form gaseous acetylacetonates. In the first two groups its values mostly lie above the enthalpies. On r²SCAN+rVV10's structures the four shares were 4, 8, 50 and 52% in HSE06-D3(BJ); 11, 10, 39 and 46% in rev-vdW-DF2; 43, 42, 41 and 53% in RPBE; 4, 5, 35 and 24% in ωB97M-V.", "Energies are electronic ones, extrapolated to no smearing, with no zero-point, thermal or entropy terms and no spin–orbit coupling. They hold for this slab and coverage, and the slab's size wasn't varied for this case.", "These are differences between minima. No barrier was calculated, nor any decomposition of the ligands, and each gas is the one written molecule, though some would condense or form larger ones."], "doubts": ["Its Cl are crowded, as close as about 3 Å, so taking one off also releases strain.", "Some of these results are doubtful; see the notes after them."], "values": [{"quantity": "energy to take up the last ligand from its acid", "definition": "[the surface with 3 tfac on its Hf atom and 3 Cl fewer] + Htfac → [the surface with 4 tfac on its Hf atom and 4 Cl fewer] + HCl", "eV": {"r²SCAN+rVV10": 0.08, "HSE06-D3(BJ)": 0.15, "rev-vdW-DF2": -0.2, "RPBE": -1.67, "ωB97M-V": 0.14}, "agreement": "The 4 methods with dispersion disagree on the sign, and span 0.35 eV. RPBE, without dispersion, has the opposite sign to r²SCAN+rVV10."}, {"quantity": "energy for the atom to leave with its ligands", "definition": "[the surface with 4 tfac on its Hf atom and 4 Cl fewer] → [the surface without its Hf atom and 4 Cl] + Hf(tfac)₄", "eV": {"r²SCAN+rVV10": 1.89, "HSE06-D3(BJ)": 2.01, "rev-vdW-DF2": 1.53, "RPBE": -0.68, "ωB97M-V": 2.05}, "agreement": "The 4 methods with dispersion agree on the sign, and span 0.52 eV, or 28% of r²SCAN+rVV10's value. RPBE, without dispersion, has the opposite sign to r²SCAN+rVV10."}, {"quantity": "energy for the atom to leave as its plain halide", "definition": "[the starting surface] → [the surface without its Hf atom and 4 Cl] + HfCl₄", "eV": {"r²SCAN+rVV10": 2.27, "HSE06-D3(BJ)": 2.53, "rev-vdW-DF2": 1.85, "RPBE": 0.02, "ωB97M-V": 2.51}, "agreement": "The 4 methods with dispersion agree on the sign, and span 0.68 eV, or 30% of r²SCAN+rVV10's value."}, {"quantity": "energy of the whole removal from this site", "definition": "[the starting surface] + 4 Htfac → [the surface without its Hf atom and 4 Cl] + Hf(tfac)₄ + 4 HCl", "eV": {"r²SCAN+rVV10": 1.16, "HSE06-D3(BJ)": 1.82, "rev-vdW-DF2": 1.09, "RPBE": 0.8, "ωB97M-V": 1.0}, "agreement": "The 4 methods with dispersion agree on the sign, and span 0.82 eV, or 71% of r²SCAN+rVV10's value. RPBE, without dispersion, has the same sign as r²SCAN+rVV10."}], "notes": ["With 3 tfac, 1 of the surface's own O has changed site. That state's energy includes this, on which the methods can differ much.", "With 3 tfac, the Hf atom has moved 2.1 Å from its place in the rebuilt surface.", "With 4 tfac, 1 of the surface's own O has changed site. That state's energy includes this, on which the methods can differ much.", "With 4 tfac, the Hf atom has moved 3.4 Å from its place in the rebuilt surface, and is already partly removed.", "Around the vacancy, 1 of the surface's own O has changed site. That state's energy includes this, on which the methods can differ much."], "states": {"about": "All of these are r²SCAN+rVV10's, unless a key names another method. An atom's number is its place in the cell, and a bonded neighbour is any atom within about 1.3 times the sum of the covalent radii. A slab's gap and edges are those of the whole thin slab at its k-points, surface states and underside included, so they aren't the material's own. Where a molecule has no bound empty level, its LUMO is a state of its box. The dipole is the whole cell's, and is positive where its positive end is on top. Numbers differ from state to state. Positions are those of the reacting atom, its ligands and their bonded neighbours, or of the atoms around a vacancy, with the vacuum along +z.", "each": [{"state": "the starting surface", "formula": "Hf₃₆O₆₀Cl₂₄", "other_starts_relaxed_by_dft_lie_higher_by_eV": [0.72, 0.72, 0.75, 0.76], "bonded_neighbours_Å": {"Hf107": "O104 2.06, Cl109 2.29, Cl110 2.34, Cl120 2.50, Cl114 2.52, Cl116 2.86"}, "bonds_that_tie_it_to_the_surface_Å": {"Hf107": [2.06, 2.5, 2.52, 2.86]}, "bader_charges_e": {"Hf107": 2.5}, "gap_eV": {"r²SCAN+rVV10": 3.55, "HSE06-D3(BJ)": 4.51}, "band_edges_from_the_vacuum_eV": {"r²SCAN+rVV10": {"highest_filled": -7.9, "lowest_empty": -4.36}, "HSE06-D3(BJ)": {"highest_filled": -8.5, "lowest_empty": -4.0}}, "dipole_e_Å": -0.1, "positions_Å": "O104 6.71 9.08 15.71; Hf107 6.29 8.54 17.65; Cl109 7.94 8.76 19.23; Cl110 4.61 7.65 19.00; Cl114 7.03 6.25 16.92; Cl116 3.93 8.69 16.04; Cl120 5.54 10.93 17.63"}, {"state": "the surface with 3 tfac on its Hf atom and 3 Cl fewer", "formula": "Hf₃₆C₁₅H₁₂O₆₆Cl₂₁F₉", "other_starts_relaxed_by_dft_lie_higher_by_eV": [0.25, 0.27, 1.86, 2.03, 2.1, 2.32], "bonded_neighbours_Å": {"Hf107": "O118 2.05, O104 2.05, O127 2.12, O132 2.14, O141 2.14, O155 2.17, Cl109 2.78"}, "bonds_that_tie_it_to_the_surface_Å": {"Hf107": [2.05, 2.78]}, "ligands'_bonds_to_metal_atoms_Å": ["tfac: O118–Hf107 2.05, O127–Hf107 2.12", "tfac: O132–Hf107 2.14, O141–Hf107 2.14", "tfac: O146–Hf96 2.07, O155–Hf101 2.65, O155–Hf107 2.17"], "rise_from_its_starting_place_Å": 0.06, "bader_charges_e": {"Hf107": 2.75, "O118": -1.23, "O127": -1.24, "O132": -1.24, "O141": -1.25, "O146": -1.27, "O155": -1.29, "sum over the ligands": -2.03}, "gap_eV": {"r²SCAN+rVV10": 2.54, "HSE06-D3(BJ)": 3.41}, "dipole_e_Å": 1.13}, {"state": "the surface with 4 tfac on its Hf atom and 4 Cl fewer", "formula": "Hf₃₆C₂₀H₁₆O₆₈Cl₂₀F₁₂", "other_starts_relaxed_by_dft_lie_higher_by_eV": [0.23, 0.34, 0.71, 1.91, 2.05, 2.09, 2.46], "bonded_neighbours_Å": {"Hf107": "O117 2.07, O145 2.11, O159 2.12, O168 2.12, O140 2.12, O131 2.14, O154 2.17"}, "bonds_that_tie_it_to_the_surface_Å": {"Hf107": "none"}, "ligands'_bonds_to_metal_atoms_Å": ["tfac: O117–Hf107 2.07, O126–Hf102 2.15", "tfac: O131–Hf107 2.14, O140–Hf107 2.12", "tfac: O145–Hf107 2.11, O154–Hf107 2.17", "tfac: O159–Hf107 2.12, O168–Hf107 2.12"], "rise_from_its_starting_place_Å": 2.91, "bader_charges_e": {"Hf107": 2.79, "O117": -1.24, "O126": -1.25, "O131": -1.24, "O140": -1.23, "O145": -1.23, "O154": -1.23, "O159": -1.22, "O168": -1.23, "sum over the ligands": -2.74}, "gap_eV": {"r²SCAN+rVV10": 3.11, "HSE06-D3(BJ)": 4.03}, "band_edges_from_the_vacuum_eV": {"r²SCAN+rVV10": {"highest_filled": -6.44, "lowest_empty": -3.33}, "HSE06-D3(BJ)": {"highest_filled": -7.01, "lowest_empty": -2.98}}, "dipole_e_Å": 1.02, "positions_Å": "Hf102 10.79 6.90 15.04; Hf107 7.60 7.47 20.56; O117 8.89 8.56 19.35; C118 10.08 8.99 19.47; C119 10.23 10.32 20.24; F120 9.09 11.02 20.23; F121 10.57 10.12 21.53; F122 11.19 11.10 19.71; C123 11.26 8.41 19.08; C124 11.51 7.38 18.14; C125 12.83 6.67 18.22; O126 10.73 7.10 17.19; H127 12.16 8.84 19.51; H128 13.18 6.60 19.25; H129 12.74 5.68 17.78; H130 13.56 7.24 17.64; O131 7.34 9.12 21.90; C132 6.70 10.22 21.81; C133 6.95 11.14 23.01; F134 6.36 12.34 22.87; F135 6.47 10.57 24.13; F136 8.26 11.34 23.19; C137 5.84 10.61 20.81; C138 5.55 9.75 19.73; C139 4.54 10.17 18.72; O140 6.10 8.61 19.60; H141 5.36 11.57 20.86; H142 4.91 11.06 18.20; H143 3.62 10.49 19.22; H144 4.33 9.38 18.00; O145 6.98 6.49 22.32; C146 7.43 6.48 23.52; C147 6.44 5.88 24.51; F148 6.90 5.87 25.77; F149 6.14 4.62 24.17; F150 5.30 6.59 24.51; C151 8.67 6.90 23.94; C152 9.63 7.38 23.02; C153 10.99 7.76 23.51; O154 9.40 7.51 21.79; H155 8.93 6.82 24.99; H156 10.96 8.81 23.82; H157 11.71 7.66 22.70; H158 11.29 7.16 24.37; O159 8.81 5.88 19.85; C160 8.57 4.63 19.80; C161 9.82 3.82 19.47; F162 10.23 4.11 18.22; F163 9.64 2.50 19.54; F164 10.83 4.14 20.29; C165 7.35 4.01 19.92; C166 6.17 4.78 19.88; C167 4.86 4.09 19.71; O168 6.16 6.05 19.95; H169 7.28 2.94 19.82; H170 4.12 4.78 19.31; H171 4.51 3.74 20.70; H172 4.95 3.21 19.07"}, {"state": "Htfac", "formula": "C₅H₅O₂F₃", "bonded_neighbours_Å": {"H1": "O11 1.02"}, "bader_charges_e": {"H1": 0.65, "O11": -1.19}}, {"state": "HCl", "formula": "HCl", "bonded_neighbours_Å": {"H1": "Cl2 1.28"}, "bader_charges_e": {"H1": 0.29, "Cl2": -0.29}}, {"state": "the surface without its Hf atom and 4 Cl", "formula": "Hf₃₅O₆₀Cl₂₀", "other_starts_relaxed_by_dft_lie_higher_by_eV": [0.0, 0.34, 0.34, 0.5], "bonded_neighbours_Å": {"Cl115": "Hf94 2.48, Hf101 2.60", "O104": "Hf88 1.93, Hf101 1.98", "Hf101": "O104 1.98, O98 1.98, O77 2.00, O93 2.15, O87 2.29, Cl115 2.60", "Hf94": "O99 2.06, O85 2.11, O82 2.12, O93 2.16, O73 2.22, Cl115 2.48, Cl111 2.68", "Cl108": "Hf59 2.53, Hf89 2.55", "Cl109": "Hf95 2.54, Hf100 2.62", "Hf89": "O105 2.04, O80 2.05, O85 2.20, O83 2.25, O71 2.34, Cl114 2.38, Cl108 2.55", "Hf88": "O104 1.93, O84 2.08, O92 2.14, O79 2.20, O72 2.24, O87 2.26, Cl113 2.69"}, "gap_eV": {"r²SCAN+rVV10": 3.48, "HSE06-D3(BJ)": 4.45}, "dipole_e_Å": 0.34, "positions_Å": "Hf88 2.24 9.04 14.48; Hf89 7.80 5.41 14.71; Hf94 8.46 9.37 14.71; Hf101 5.12 10.62 14.81; O104 3.85 9.27 15.52; Cl108 5.81 6.82 13.96; Cl109 3.71 5.14 16.27; Cl115 6.57 9.03 16.29"}, {"state": "Hf(tfac)₄", "formula": "HfC₂₀H₁₆O₈F₁₂", "other_starts_relaxed_by_dft_lie_higher_by_eV": [0.0], "bonded_neighbours_Å": {"Hf1": "8 O at 2.14 to 2.20"}, "bader_charges_e": {"Hf1": 2.81, "O2": -1.22, "O11": -1.23, "O16": -1.22, "O25": -1.23, "O30": -1.21, "O39": -1.24, "O44": -1.22, "O53": -1.23}, "homo_lumo_gap_eV": {"r²SCAN+rVV10": 3.38, "HSE06-D3(BJ)": 4.22}, "positions_Å": "Hf1 10.00 9.91 11.17; O2 8.51 9.09 9.77; C3 8.64 8.41 8.72; C4 7.33 8.28 7.93; F5 7.47 7.60 6.79; F6 6.86 9.50 7.61; F7 6.40 7.67 8.67; C8 9.78 7.78 8.25; C9 10.95 7.77 9.03; C10 12.17 7.05 8.55; O11 11.05 8.35 10.15; H12 9.75 7.24 7.32; H13 12.58 6.44 9.36; H14 12.93 7.80 8.31; H15 11.98 6.44 7.67; O16 10.53 10.81 9.24; C17 9.88 11.53 8.44; C18 10.58 11.70 7.08; F19 11.77 12.29 7.24; F20 10.79 10.50 6.52; F21 9.86 12.44 6.22; C22 8.68 12.17 8.67; C23 8.09 12.14 9.95; C24 6.82 12.87 10.21; O25 8.59 11.51 10.93; H26 8.22 12.75 7.89; H27 6.02 12.13 10.35; H28 6.90 13.43 11.14; H29 6.54 13.53 9.40; O30 12.02 10.63 11.29; C31 12.73 11.04 12.24; C32 14.22 11.09 11.89; F33 14.98 11.50 12.92; F34 14.66 9.88 11.52; F35 14.43 11.93 10.87; C36 12.31 11.45 13.49; C37 10.94 11.50 13.80; C38 10.48 12.04 15.11; O39 10.03 11.11 13.00; H40 13.03 11.79 14.22; H41 10.02 11.22 15.68; H42 11.29 12.47 15.70; H43 9.70 12.78 14.95; O44 10.92 8.59 12.67; C45 10.51 8.16 13.78; C46 11.61 7.50 14.62; F47 11.17 7.05 15.81; F48 12.15 6.47 13.96; F49 12.60 8.38 14.87; C50 9.22 8.21 14.28; C51 8.17 8.68 13.47; C52 6.75 8.63 13.96; O53 8.34 9.15 12.31; H54 9.00 7.80 15.25; H55 6.13 8.13 13.22; H56 6.38 9.66 14.04; H57 6.66 8.14 14.92"}, {"state": "HfCl₄", "formula": "HfCl₄", "bonded_neighbours_Å": {"Hf1": "Cl5 2.30, Cl4 2.30, Cl2 2.30, Cl3 2.30"}, "bader_charges_e": {"Hf1": 2.39, "Cl5": -0.6}}]}, "notes_on_the_results": {"doubts": ["In the surface with 3 tfac on its Hf atom and 3 Cl fewer the ligands come within 2.7 Å of their periodic images, so its energy is that of a crowded layer.", "In the surface with 4 tfac on its Hf atom and 4 Cl fewer the ligands come within 2.5 Å of their periodic images, so its energy is that of a crowded layer."]}, "run_times": ["r²SCAN+rVV10 relaxation in our DFT code, with the learned potential PET-MAD choosing the steps, 32 runs (115 to 172 atoms): 49 to 486 s each on 16 vCPUs (AMD EPYC, AMD EPYC 9755, Intel Xeon, Intel Xeon 6975P-C).", "r²SCAN+rVV10 single point in our DFT code, with a search for lower electronic states, 32 runs (115 to 172 atoms): 109 to 928 s each on 16 vCPUs (AMD EPYC, AMD EPYC 9755, Intel Xeon, Intel Xeon 6975P-C).", "search for low forms with the learned potential PET-MAD and D3(BJ), 10 runs (115 to 172 atoms): 1,034 to 6,967 s each on 16 vCPUs (AMD EPYC, Intel Xeon).", "search for low forms with the learned potential PET-MAD and D3(BJ), 3 runs (115 to 120 atoms): 1,703 to 2,134 s each on 32 vCPUs (AMD EPYC, Intel Xeon).", "rev-vdW-DF2 single point in our DFT code, with a search for lower electronic states, 5 runs (115 to 172 atoms): 59 to 327 s each on 16 vCPUs (AMD EPYC, AMD EPYC 9755, Intel Xeon).", "RPBE single point in our DFT code, with a search for lower electronic states, 5 runs (115 to 172 atoms): 42 to 221 s each on 16 vCPUs (AMD EPYC, AMD EPYC 9755, Intel Xeon).", "HSE06-D3(BJ) single point in our DFT code, with a search for lower electronic states, 2 runs (120 to 172 atoms): 22 to 28 s each on one H100.", "ωB97M-V single point in our DFT code, with a search for lower electronic states, 3 runs (120 to 172 atoms): 77 to 85 s each on one H100.", "HSE06-D3(BJ) single point in our DFT code, with a search for lower electronic states, 2 runs (115 to 159 atoms): 547 to 1,623 s each on 16 vCPUs (AMD EPYC, AMD EPYC 9755).", "search for a molecule's low forms with the learned potential OrbMol-v2, 4 runs (2 to 57 atoms): 9 to 464 s each on 8 vCPUs (AMD EPYC, Intel Xeon).", "r²SCAN+rVV10 relaxation of a molecule in our DFT code, with the learned potential OrbMol-v2 choosing the steps, 5 runs (2 to 57 atoms): 13 to 250 s each on 16 vCPUs (AMD EPYC, Intel Xeon).", "r²SCAN+rVV10 single point of a molecule in our DFT code, with a search for lower electronic states, 3 runs (15 to 57 atoms): 43 to 143 s each on 16 vCPUs (AMD EPYC).", "rev-vdW-DF2 single point of a molecule in our DFT code, with a search for lower electronic states, 2 runs (15 to 57 atoms): 20 to 53 s each on 16 vCPUs (AMD EPYC).", "RPBE single point of a molecule in our DFT code, with a search for lower electronic states, 2 runs (15 to 57 atoms): 10 to 35 s each on 16 vCPUs (AMD EPYC).", "HSE06-D3(BJ) single point of a molecule in our DFT code, with a search for lower electronic states, 2 runs (15 to 57 atoms): 19 to 22 s each on one H200.", "ωB97M-V single point of a molecule in our DFT code, with a search for lower electronic states, 3 runs (5 to 57 atoms): 16 to 36 s each on one H200.", "r²SCAN+rVV10 single point of a molecule in our DFT code, with a search for lower electronic states, 2 runs (2 to 5 atoms): 37 to 41 s each on 8 vCPUs (AMD EPYC).", "rev-vdW-DF2 single point of a molecule in our DFT code, with a search for lower electronic states, 2 runs (2 to 5 atoms): 21 to 23 s each on 8 vCPUs (AMD EPYC).", "RPBE single point of a molecule in our DFT code, with a search for lower electronic states, 2 runs (2 to 5 atoms): 9 to 12 s each on 8 vCPUs (AMD EPYC).", "HSE06-D3(BJ) single point of a molecule in our DFT code, with a search for lower electronic states (2 atoms): 17 s on 8 vCPUs (AMD EPYC).", "ωB97M-V single point of a molecule in our DFT code, with a search for lower electronic states (2 atoms): 60 s on 8 vCPUs (AMD EPYC).", "HSE06-D3(BJ) single point in our DFT code, with a search for lower electronic states (115 atoms): 23 s on one H200.", "ωB97M-V single point in our DFT code, with a search for lower electronic states (115 atoms): 60 s on one H200.", "HSE06-D3(BJ) single point of a molecule in our DFT code, with a search for lower electronic states (5 atoms): 12 s on one H100.", "ωB97M-V single point in our DFT code, with a search for lower electronic states (115 atoms): 2,744 s on 16 vCPUs (AMD EPYC)."]}